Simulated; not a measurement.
{"series": "on bare W(110): TiL₄ dissociates at its bond to L", "what_changes": "the ligand L", "about": "These values are gathered from the members' own records, and the series may have further members that aren't given here. A pair of members is compared in the methods that have both. The methods disagree on it if two put it in opposite orders, each by more than any stated margin, and it's otherwise too close to tell if one is within that margin. Signs are counted likewise. A percentage is null where the mean size is within the margin. Agreement between methods doesn't show that they're right.", "quantities": [{"quantity": "the adsorption energy, in eV", "methods_and_checks": ["Plane-wave PAW DFT on slabs in the DFT code, with no zero-point terms. A learned potential proposed the structures, r²SCAN+rVV10 converged them, and any other method is a single point on those. This sort of step missed our check against measurements. Against 10 barriers from the gas to the dissociation of H₂, CH₄ and NH₃ on elemental metals, derived from experiments, r²SCAN+rVV10 was off by 0.34 eV on average (55% of their mean size), and too low in 9. Of 24 differences over 0.3 eV between those cases, r²SCAN+rVV10 had the right sign in 24, and was off by 0.26 eV (35%) on average. Most of the references are for a rigid face, where ours relaxes. That of H₂ on Ru is on the way in from the gas, where ours is a later saddle. No precursor was checked. RPBE has no dispersion term, so can put a state that dispersion binds, as it does a large adsorbed molecule, far too high. The methods' agreement is therefore also counted without it."], "members": [{"member": "Cl", "note": "Its own record lists a doubt. On a finer k-mesh, r²SCAN+rVV10 gives -3.73 eV. A deeper minimum, in which a bond had already parted, isn't counted.", "r²SCAN+rVV10": -3.78, "rev-vdW-DF2": -3.39, "RPBE": -1.59}, {"member": "NMe₂", "note": "On a finer k-mesh, r²SCAN+rVV10 gives -3.81 eV.", "r²SCAN+rVV10": -3.84, "rev-vdW-DF2": -3.28, "RPBE": -0.1}], "agreement": {"margin": 0.03, "all methods but RPBE": {"on_each_member's_sign": {"agree": 2, "disagree": 0}, "on_each_pair's_order": {"agree": 0, "disagree": 1}}, "all methods": {"on_each_member's_sign": {"agree": 2, "disagree": 0}, "on_each_pair's_order": {"agree": 0, "disagree": 1}}, "rev-vdW-DF2 against r²SCAN+rVV10": {"on_each_member's_sign": {"agree": 2, "disagree": 0}, "on_each_pair's_order": {"agree": 0, "disagree": 1}, "mean_difference": 0.475, "mean_absolute_difference_as_percent_of_the_mean_size": 12.5, "mean_absolute_difference_in_changes_between_members_as_percent_of_their_mean_size": 283.3}, "RPBE against r²SCAN+rVV10": {"on_each_member's_sign": {"agree": 2, "disagree": 0}, "on_each_pair's_order": {"agree": 0, "disagree": 1}, "mean_difference": 2.96, "mean_absolute_difference_as_percent_of_the_mean_size": 77.8, "mean_absolute_difference_in_changes_between_members_as_percent_of_their_mean_size": 2583.3}}}, {"quantity": "the reaction energy, in eV", "methods_and_checks": ["Plane-wave PAW DFT on slabs in the DFT code, with no zero-point terms. A learned potential proposed the structures, r²SCAN+rVV10 converged them, and any other method is a single point on those. This sort of step missed our check against measurements. Against 10 barriers from the gas to the dissociation of H₂, CH₄ and NH₃ on elemental metals, derived from experiments, r²SCAN+rVV10 was off by 0.34 eV on average (55% of their mean size), and too low in 9. Of 24 differences over 0.3 eV between those cases, r²SCAN+rVV10 had the right sign in 24, and was off by 0.26 eV (35%) on average. Most of the references are for a rigid face, where ours relaxes. That of H₂ on Ru is on the way in from the gas, where ours is a later saddle. No precursor was checked. RPBE has no dispersion term, so can put a state that dispersion binds, as it does a large adsorbed molecule, far too high. The methods' agreement is therefore also counted without it."], "members": [{"member": "Cl", "note": "Its own record lists a doubt. On a finer k-mesh, r²SCAN+rVV10 gives -3.73 eV. A deeper minimum, in which a bond had already parted, isn't counted.", "r²SCAN+rVV10": -3.79, "rev-vdW-DF2": -3.35, "RPBE": -1.79}, {"member": "NMe₂", "note": "On a finer k-mesh, r²SCAN+rVV10 gives -4.25 eV.", "r²SCAN+rVV10": -4.3, "rev-vdW-DF2": -3.79, "RPBE": -0.8}], "agreement": {"margin": 0.03, "all methods but RPBE": {"on_each_member's_sign": {"agree": 2, "disagree": 0}, "on_each_pair's_order": {"agree": 1, "disagree": 0}}, "all methods": {"on_each_member's_sign": {"agree": 2, "disagree": 0}, "on_each_pair's_order": {"agree": 0, "disagree": 1}}, "rev-vdW-DF2 against r²SCAN+rVV10": {"on_each_member's_sign": {"agree": 2, "disagree": 0}, "on_each_pair's_order": {"agree": 1, "disagree": 0}, "mean_difference": 0.475, "mean_absolute_difference_as_percent_of_the_mean_size": 11.7, "mean_absolute_difference_in_changes_between_members_as_percent_of_their_mean_size": 13.7}, "RPBE against r²SCAN+rVV10": {"on_each_member's_sign": {"agree": 2, "disagree": 0}, "on_each_pair's_order": {"agree": 0, "disagree": 1}, "mean_difference": 2.75, "mean_absolute_difference_as_percent_of_the_mean_size": 68.0, "mean_absolute_difference_in_changes_between_members_as_percent_of_their_mean_size": 294.1}}}]}